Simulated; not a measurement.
{"formula": "RuAl3", "space_group": "Cmcm", "property": "Mössbauer parameters", "of": {"nucleus": "99Ru"}, "method": {"name": "r²SCAN", "program": "dft", "known_error": "In our tests its isomer shifts missed 11 measured ones by 0.06 mm/s on average, of a range of 1.9."}, "notes": ["The parameters are for atoms at rest. Velocities are for the γ ray of 89.4 keV. The coupling is eQVzz, for the excited level's tabulated quadrupole moment Q of +231 mb (Stone, IAEA, INDC(NDS)-0833, 2021).", "The isomer shift is against Ru metal, from the density at the nucleus by a straight line that is fitted to the measured shifts of 11 sites. Four of those are complex ions, which we calculated in salts of our own choice. We haven't compared this nucleus's calculated couplings with measured ones."], "caution": "The crystal's structure or ground state is in some doubt; see the notes after the results.", "values": {"sites": {"Ru": {"isomer_shift_mm_per_s": -0.3, "quadrupole_coupling_mm_per_s": -0.49, "Vzz_1e21_V_per_m2": -6.38, "asymmetry": 0.61, "Vzz_axis": "along c"}}}, "structure": {"cell": {"a": 3.06, "b": 9.415, "c": 8.31}, "sites": [["Ru", "4c", 0, 0.2421, 0.25], ["Al", "4c", 0, 0.9616, 0.25], ["Al", "8f", 0, 0.361, 0.5375]], "relaxed_in": "r²SCAN", "starting_structure": "a calculated one from the Alexandria database"}, "ground_state": {"method": "r²SCAN", "program": "dft", "energy_above_hull_meV_per_atom": 80, "magnetic_order": "none"}, "notes_on_the_results": {"notes": ["By Löwdin's projections, Ru's d orbitals hold 7.69 electrons, and dxy + dx²−y² − (dxz + dyz)/2 − dz² is −0.12, with z along the axis of Vzz. These counts move charge from anions to cations, so they compare only between sites with like neighbours, and to about 0.03 electron. A positive imbalance makes Vzz more positive, but uneven p orbitals, which aren't counted, often outweigh it.", "The remaining notes are on the crystal's structure and ground state.", "Learned potentials relaxed some other structures of this formula and put them higher, and DFT didn't calculate them, so one may still be lower."]}, "run_times": {"this_property": ["r²SCAN single point with electric field gradients, 2 runs (8 atoms): 6 s (1,470 k-points) and 10 s (3,402 k-points) on 16 vCPUs (AMD EPYC).", "r²SCAN single point (8 atoms, 800 k-points): 26 s on 4 vCPUs (Intel Xeon).", "Together these used 6.0 vCPU-minutes."]}}